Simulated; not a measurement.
{"formula": "Na5MnO4", "space_group": "Pmn2_1", "property": "effective masses", "method": {"name": "r²SCAN+U without spin–orbit coupling or phonons, as the bare bands' conductivity masses, averaged over each edge's carriers at 300 K", "program": "The DFT code and BoltzTraP2 26.3.1"}, "notes": ["A carrier's mass is the harmonic mean over directions.", "The distance to the next band is the least at one k-point, among the states within 0.1 eV of the edge.", "The moments are held in their order, which a real crystal may have lost at 300 K. Another order, even of nearly the same energy, can halve or double a heavy mass.", "Values are capped at 50 mₑ. A heavier mass is only rough, and the interpolation's noise can make it far too light.", "These masses can depend strongly on the U, and with the same U two codes differed by a quarter in one of our tests. Real carriers in such a crystal may hop as small polarons, which are left out.", "The remaining notes are on the crystal's structure and ground state.", "In our tests on oxides, the gap in r²SCAN with a U missed measured ones by 0.5 eV on average, and was about as often too wide as too narrow.", "r²SCAN+U can choose the wrong magnetic order, or give one to a crystal that really has none."], "caution": "Some of these results are doubtful; see the notes after them.", "structure": {"cell": {"a": 7.74, "b": 5.981, "c": 5.775}, "sites": [["Na", "2a", 0, 0.1779, 0], ["Na", "4b", 0.1781, 0.5715, 0.3024], ["Na", "4b", 0.1988, 0.1063, 0.4922], ["Mn", "2a", 0, 0.6728, 0.7441], ["O", "2a", 0, 0.3744, 0.6226], ["O", "2a", 0, 0.7865, 0.0504], ["O", "4b", 0.2253, 0.7567, 0.6446]], "relaxed_in": "r²SCAN+U (U = 1.7 eV on Mn)", "starting_structure": "a calculated one from the Materials Project"}, "values": {"electron_mass_mₑ": 9.9, "electron_masses_by_direction_mₑ": {"along a": 5.2, "along c": 14, "along b": 26}, "electron_density_of_states_mass_mₑ": 7.5, "effective_density_of_conduction_states_at_300_K_per_cm3": 5.1e+20, "distance_to_the_next_conduction_band_of_its_spin_eV": 0.0, "hole_mass_mₑ": 25, "hole_masses_by_direction_mₑ": {"along a": 15, "along c": 28, "along b": "over 50"}, "hole_density_of_states_mass_mₑ": 16, "effective_density_of_valence_states_at_300_K_per_cm3": 1.6e+21, "distance_to_the_next_valence_band_of_its_spin_eV": 0.0}, "ground_state": {"method": "r²SCAN+U", "program": "dft", "energy_above_hull_meV_per_atom": 21, "magnetic_order": "antiferromagnetic"}, "notes_on_the_results": {"notes": ["Holes: 15.1 mₑ along a, 28.1 along c and 57 along b, with a harmonic mean of 25.2. Their density-of-states mass, with all bands and valleys, is 16.3 mₑ. At the edge's own wavevector, the next band of its spin lies 0.07 eV lower. Among the states within 0.1 eV of the edge, that vertical distance falls to zero.", "The magnetic cell is twice as large as the crystal's primitive cell. That folds the bands, so the next band can be the same one, brought from another wavevector."], "on_the_method": {"known_error": "We have no test on magnets or on bands as narrow as its electrons' and holes', whose masses depend strongly on the functional and the U, and whose real carriers often hop as small polarons."}}, "run_times": {"this_property": ["r²SCAN+U single point with band energies, 6 runs (40 atoms, 80 k-points, spin-polarised): from 35 s (bands at 2 k-points) to 5.2 min (bands at 320 k-points) on 16 vCPUs (AMD EPYC), summing to 15 min.", "BoltzTraP2, band interpolation and Boltzmann transport (40 atoms, 14 bands, 130 irreducible k-points): 4 s on 4 vCPUs (AMD EPYC).", "Together these used 4.0 vCPU-hours."]}}